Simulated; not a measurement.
{"formula": "SrO", "space_group": "P6_3/mmc", "property": "band gap", "method": {"name": "HSE06, without phonons or spin–orbit coupling, but for the values that name the coupling", "program": "dft", "known_error": "In our tests on 150 semiconductors to which it gave 1 to 4 eV, HSE06 missed the measured gap by 0.3 eV on average, and was up to about 1 eV too narrow in ionic ones."}, "structure": {"cell": {"a": 4.27, "c": 5.145}, "sites": [["Sr", "2c", "1/3", "2/3", 0.25], ["O", "2d", "1/3", "2/3", 0.75]], "relaxed_in": "r²SCAN", "starting_structure": "a calculated one from the Open Quantum Materials Database"}, "values": {"band_gap_eV": 4.0, "gap_type": "direct", "valence_top_at": "Γ", "conduction_bottom_at": "Γ", "least_direct_gap_eV": 4.0, "band_gap_with_spin_orbit_eV": 4.0}, "measured": ["Measured on SrO (Fm-3m): band gap 5.77 eV.", "Measured on SrO (Fm-3m): band gap 5.8 eV.", "Measured on SrO (Fm-3m): band gap 5.7 eV.", "Measured on SrO (NaCl structure, Fm-3m): smallest direct gap 5.79 eV (2 K, at X).", "Measured on SrO (NaCl type, Fm-3m): smallest direct gap 5.79 eV (single crystal, 2 K, direct gap at X point)."], "ground_state": {"method": "r²SCAN", "program": "dft", "energy_above_hull_meV_per_atom": 86, "band_gap_eV": 3.03, "magnetic_order": "none"}, "notes_on_the_results": {"notes": ["Spin–orbit coupling doesn't change the gap in r²SCAN on this structure, and so is taken not to change HSE06's.", "The remaining notes are on the crystal's structure and ground state.", "The crystal lies 86 meV per atom above another structure of this formula, a measured one (COD 7200689) in space group Fm-3m."]}, "run_times": {"this_property": ["HSE06 single point with band energies (4 atoms, 100 k-points, bands at 4 k-points): 6 s on 16 vCPUs (AMD EPYC).", "r²SCAN+SOC single point with band energies (4 atoms, 135 k-points, with a search for the band edges over many further k-points): 8 s on 4 vCPUs (AMD EPYC).", "Together these used 2.1 vCPU-minutes.", "Of these, the runs added for a study of the band edges with spin–orbit coupling (methods run: r²SCAN+SOC) used 32 vCPU-seconds.", "A calculation may also rest on runs that weren't added for it."]}}